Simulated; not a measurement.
{"material": "amorphous SiO₂/largely crystalline HfO₂ with an oxide layer of Th, at 3.6×10¹⁴ cations/cm²", "family": "thinner and thicker dipole layers between amorphous silica and largely crystalline hafnia", "design": {"dopant": "Th", "codopant": null, "share": 50, "cations": 4}, "added_cations_1e14_per_cm2": {"Th": 3.63}, "method": "Learned potentials made this structure. NEP89 quenched the two films, and PET-MAD relaxed them, and then, with every mass set to 25 u, melted the middle of the stack at 5000 K, held it at 3200 K for 4.5 ps, cooled it to 1400 K in 9 ps and then to 100 K, and relaxed it. r²SCAN at 500 eV (PAW, Γ point, dipole correction) then relaxed it for up to 12 steps, towards 0.12 eV/Å. Atoms tagged 0 stayed where the potentials put them, and those tagged 2 moved as one body. The undoped stacks' and crystalline oxides' values were calculated beforehand in the DFT code, with the same PAW files. A threshold shift is the vacuum step of a blank, which is the same stack with a layer of HfO₂, less this stack's. The blank's layer has as many cations as this one. What HSE06 adds to the blank is taken from a blank with eight. No cell was tested for whether bonds still join the silica to the hafnia.", "check_against_measurements": "At this dose the method failed its check. With La, Al and Y, mean shifts from the blank were 0.165 V off, where predicting no shift gives 0.166, though the three came out in the measured order. From the stack with no layer, which wasn't the check's zero, they were 0.05 V off. The measured values were interpolated or scaled from other doses, and the other elements and quantities are unchecked at this one. No measured shift was compared for Th.", "limits": "There is no silicon channel, gate metal or fixed charge, and the layer was put at the interface by hand. The potentials have no explicit long-range electrostatics. PET-MAD's energies favour large dipoles more than r²SCAN's do, so it probably exaggerates differences between layers. The slab's free faces can set its gap. The melt's height is fixed by an assumed volume for each oxide, which the added thickness mostly repeats.", "note": "This is one small glass. Its step scatters from glass to glass by 0.6 to 1.2 V, depending on the layer, so only the mean of many is a prediction. A state's shares are as the DFT code divides it among the atoms, and another division would give other shares.", "zero_of_the_shifts": "The blank only adds HfO₂ to HfO₂, which should shift nothing, yet its vacuum step lies 0.21 ± 0.05 V from that of the stack with no layer, for an unknown cause. So the zero of these shifts is unsure by about that much, and those from the blank were mostly more negative than the measured ones.", "threshold_shift_of_all_cells_V": {"mean": -0.391, "standard_error": 0.071, "cells": 128, "mean_from_the_stack_with_no_layer": -0.178}, "r2SCAN": {"vacuum_step_hafnia_less_silica_eV": -0.943, "slab_gap_eV": 4.335, "highest_filled_state_shares": {"O": 0.95, "Si": 0.0, "Hf": 0.04, "Th": 0.0}, "lowest_empty_state_shares": {"O": 0.39, "Si": 0.0, "Hf": 0.61, "Th": 0.0}, "threshold_shift_V": -0.245, "largest_force_left_eV_per_angstrom": 0.234, "dopants": {"Th": {"effective_coordination_number": 5.97, "oxygen_bond_angstrom": 2.335, "share_of_its_oxygens_on_Si": 0.5, "share_of_its_oxygens_on_Hf": 0.55}}, "Si_O_Si_bridges": 41, "oxygens_on_one_Si": 14, "O_O_bonds": 0}, "structure_from_the_learned_potentials": {"cell_angstrom": [10.5, 10.5, 28.0], "elements": "O O O O O O Si O O O O O Si Si O O Si O O Si O O Si Si O O O Si O Si Si O O O O O Si O O O Si O O Si Si Si O Si Si Si Si Si O O Si Si O O O O O Si O O Si O O O O O O O Hf O Hf Hf O Hf Hf Hf O Hf O O O O O O O Hf Hf O Hf Hf O O O O Hf O O O Hf O O O O Hf O O O O O Hf O O O Hf Hf Hf O Hf O O O Hf Hf O O O O O O O O O O Hf Hf O O O Hf O O O O O Th O O Th Th O O Th", "tags": "110111010000111101000011111101010110011010100010111110011111100110000001211121212222122121212111212211212112111221112111122221221122122221211122111111111111", "positions_angstrom": [[3.29, 4.154, 12.455], [3.682, 6.568, 13.598], [5.738, 10.232, 6.213], [4.584, 6.059, 11.121], [4.535, 8.72, 14.976], [5.004, 2.138, 9.66], [6.43, 6.566, 7.441], [2.059, 6.458, 11.654], [1.25, 0.537, 7.326], [0.655, 1.933, 5.206], [3.642, 8.702, 6.651], [6.142, 5.999, 8.963], [10.402, 1.92, 13.008], [5.214, 6.983, 9.958], [10.051, 1.357, 9.014], [5.226, 9.941, 12.613], [0.728, 7.141, 7.842], [2.285, 1.942, 9.316], [9.621, 7.134, 5.296], [8.644, 1.46, 8.18], [10.139, 5.967, 7.6], [3.02, 0.403, 5.533], [7.05, 4.183, 12.529], [8.407, 6.584, 16.17], [9.66, 6.997, 17.063], [7.777, 9.211, 12.647], [0.25, 4.937, 10.407], [3.413, 5.762, 12.209], [0.461, 9.756, 5.1], [6.465, 9.591, 11.638], [0.999, 1.764, 8.363], [9.808, 0.436, 12.931], [2.16, 6.698, 7.19], [1.081, 7.308, 9.383], [6.45, 3.125, 11.465], [4.944, 6.432, 6.727], [1.363, 0.512, 5.71], [7.64, 2.334, 9.162], [7.677, 7.528, 15.001], [7.773, 0.113, 7.954], [3.722, 1.176, 9.455], [8.379, 9.39, 5.784], [6.813, 0.048, 17.763], [7.14, 9.61, 6.841], [4.124, 10.233, 6.59], [3.674, 7.267, 7.362], [6.778, 0.462, 10.808], [10.28, 2.947, 6.19], [0.746, 6.49, 10.71], [9.941, 4.263, 11.638], [3.761, 0.158, 12.409], [9.0, 9.826, 13.769], [6.51, 5.656, 13.046], [0.056, 8.493, 7.247], [9.87, 8.713, 5.794], [6.502, 2.007, 10.278], [7.852, 2.262, 16.86], [2.634, 9.684, 13.018], [9.776, 2.674, 11.692], [0.034, 4.931, 12.987], [3.859, 1.626, 13.177], [9.252, 5.818, 6.243], [8.962, 2.128, 6.728], [6.07, 8.251, 10.696], [2.78, 2.862, 13.338], [9.746, 4.379, 5.6], [3.961, 7.389, 8.957], [6.796, 8.162, 7.504], [7.65, 5.815, 6.649], [4.055, 0.388, 8.084], [0.745, 3.134, 7.506], [3.578, 0.273, 10.789], [5.157, 6.607, 21.369], [5.399, 1.867, 15.608], [7.016, 5.521, 18.582], [10.165, 2.977, 18.64], [5.156, 2.723, 22.843], [8.809, 0.208, 17.117], [3.406, 4.019, 22.473], [10.35, 8.01, 18.624], [1.657, 2.724, 22.845], [6.908, 9.27, 22.47], [10.407, 0.24, 21.084], [6.906, 2.769, 20.888], [0.294, 4.076, 17.085], [5.159, 7.975, 22.841], [5.156, 10.415, 22.895], [4.756, 9.135, 18.331], [3.405, 2.768, 20.888], [0.223, 4.364, 15.11], [3.407, 9.27, 22.47], [8.385, 3.988, 18.928], [6.904, 4.019, 22.473], [6.587, 3.375, 15.744], [8.516, 6.73, 19.338], [7.318, 3.4, 13.908], [3.407, 0.241, 21.081], [5.154, 1.548, 19.295], [8.655, 6.605, 21.371], [10.41, 8.02, 20.884], [5.302, 6.685, 19.269], [1.874, 9.175, 18.727], [10.407, 9.267, 22.472], [1.615, 1.815, 19.208], [3.408, 5.492, 21.084], [2.436, 9.874, 15.972], [4.888, 4.68, 15.55], [1.656, 6.605, 21.368], [8.786, 1.446, 19.242], [1.49, 2.097, 12.719], [6.962, 7.385, 17.343], [8.657, 7.974, 22.842], [8.656, 10.416, 22.9], [6.984, 2.274, 18.731], [7.431, 5.253, 16.542], [1.533, 6.0, 15.306], [10.408, 2.767, 20.891], [6.759, 8.683, 18.832], [3.021, 4.972, 16.235], [3.352, 7.676, 18.71], [8.382, 10.339, 15.162], [5.158, 1.356, 21.37], [3.408, 8.018, 20.886], [1.656, 5.165, 22.896], [5.156, 5.165, 22.897], [1.521, 0.24, 17.556], [1.657, 1.355, 21.372], [8.658, 2.725, 22.845], [9.226, 5.692, 14.984], [3.6, 6.877, 16.793], [8.653, 5.165, 22.899], [6.905, 5.491, 21.083], [10.47, 9.461, 17.06], [6.91, 8.02, 20.885], [1.656, 7.974, 22.839], [6.909, 0.243, 21.082], [1.658, 10.415, 22.898], [3.493, 2.639, 18.799], [10.406, 4.019, 22.474], [2.994, 4.342, 18.054], [3.242, 1.388, 17.286], [5.845, 3.835, 18.11], [8.659, 1.357, 21.374], [10.404, 5.492, 21.085], [1.566, 6.758, 19.216], [10.045, 8.575, 13.946], [10.044, 7.288, 11.385], [8.696, 9.283, 18.755], [5.52, 6.816, 15.034], [8.368, 4.793, 11.677], [10.087, 2.596, 14.423], [4.81, 10.479, 16.361], [2.095, 8.24, 14.559], [10.414, 1.473, 17.272], [2.344, 3.484, 14.803], [8.747, 6.824, 13.021]]}, "structure_after_r2SCAN": {"cell_angstrom": [10.5, 10.5, 28.0], "elements": "O O O O O O Si O O O O O Si Si O O Si O O Si O O Si Si O O O Si O Si Si O O O O O Si O O O Si O O Si Si Si O Si Si Si Si Si O O Si Si O O O O O Si O O Si O O O O O O O Hf O Hf Hf O Hf Hf Hf O Hf O O O O O O O Hf Hf O Hf Hf O O O O Hf O O O Hf O O O O Hf O O O O O Hf O O O Hf Hf Hf O Hf O O O Hf Hf O O O O O O O O O O Hf Hf O O O Hf O O O O O Th O O Th Th O O Th", "tags": "110111010000111101000011111101010110011010100010111110011111100110000001211121212222122121212111212211212112111221112111122221221122122221211122111111111111", "positions_angstrom": [[3.19, 3.958, 12.34], [3.558, 6.35, 13.55], [5.738, 10.232, 6.213], [4.492, 5.927, 11.064], [4.272, 8.559, 14.956], [4.964, 2.085, 9.668], [6.43, 6.566, 7.441], [1.951, 6.267, 11.619], [1.25, 0.537, 7.326], [0.655, 1.933, 5.206], [3.642, 8.702, 6.651], [6.142, 5.999, 8.963], [10.3, 1.673, 12.802], [5.158, 6.895, 9.957], [10.051, 1.348, 8.997], [5.126, 9.788, 12.566], [0.728, 7.141, 7.842], [2.275, 1.934, 9.32], [9.621, 7.134, 5.296], [8.644, 1.46, 8.18], [10.139, 5.967, 7.6], [3.02, 0.403, 5.533], [6.955, 4.03, 12.545], [8.353, 6.097, 16.016], [9.429, 6.539, 17.067], [7.659, 9.041, 12.583], [0.131, 4.784, 10.314], [3.323, 5.572, 12.143], [0.461, 9.756, 5.1], [6.37, 9.484, 11.593], [0.999, 1.764, 8.363], [9.703, 0.185, 12.726], [2.16, 6.698, 7.19], [1.046, 7.222, 9.395], [6.378, 2.983, 11.472], [4.944, 6.432, 6.727], [1.363, 0.512, 5.71], [7.613, 2.29, 9.171], [7.63, 7.247, 15.081], [7.773, 0.113, 7.954], [3.689, 1.129, 9.461], [8.379, 9.39, 5.784], [6.301, -0.226, 17.632], [7.14, 9.61, 6.841], [4.124, 10.233, 6.59], [3.674, 7.267, 7.362], [6.708, 0.349, 10.769], [10.28, 2.947, 6.19], [0.652, 6.319, 10.655], [9.848, 4.07, 11.551], [3.649, -0.023, 12.343], [8.876, 9.664, 13.66], [6.436, 5.521, 13.015], [0.056, 8.493, 7.247], [9.87, 8.713, 5.794], [6.462, 1.913, 10.264], [7.487, 1.999, 16.832], [2.517, 9.504, 12.928], [9.642, 2.479, 11.541], [0.004, 4.657, 12.892], [3.74, 1.448, 13.088], [9.252, 5.818, 6.243], [8.962, 2.128, 6.728], [6.008, 8.138, 10.682], [2.644, 2.662, 13.195], [9.746, 4.379, 5.6], [3.961, 7.389, 8.957], [6.796, 8.162, 7.504], [7.65, 5.815, 6.649], [4.055, 0.388, 8.084], [0.745, 3.134, 7.506], [3.518, 0.138, 10.721], [4.585, 6.291, 21.265], [5.034, 1.658, 15.611], [6.484, 5.279, 18.466], [9.579, 2.67, 18.497], [4.584, 2.407, 22.739], [8.323, -0.098, 17.016], [2.835, 3.703, 22.369], [9.883, 7.744, 18.566], [1.085, 2.408, 22.741], [6.336, 8.954, 22.366], [9.835, -0.076, 20.98], [6.335, 2.453, 20.784], [-0.221, 3.708, 16.946], [4.587, 7.659, 22.736], [4.585, 10.099, 22.791], [4.199, 8.915, 18.381], [2.833, 2.452, 20.784], [0.074, 3.992, 14.992], [2.835, 8.954, 22.366], [7.843, 3.71, 18.888], [6.333, 3.703, 22.369], [6.251, 3.13, 15.689], [7.931, 6.476, 19.219], [7.132, 3.212, 13.913], [2.835, -0.075, 20.977], [4.574, 1.319, 19.144], [8.083, 6.289, 21.267], [9.838, 7.704, 20.78], [4.68, 6.315, 19.193], [1.318, 8.892, 18.699], [9.835, 8.951, 22.368], [1.045, 1.507, 19.114], [2.836, 5.176, 20.98], [1.998, 9.5, 15.952], [4.714, 4.563, 15.417], [1.084, 6.289, 21.264], [8.224, 1.129, 19.155], [1.385, 1.891, 12.513], [6.16, 7.149, 17.3], [8.085, 7.658, 22.738], [8.084, 10.1, 22.796], [6.452, 2.016, 18.634], [7.197, 5.037, 16.494], [1.293, 5.687, 15.174], [9.836, 2.451, 20.787], [6.223, 8.43, 18.764], [2.838, 4.777, 16.087], [2.856, 7.379, 18.618], [8.17, 10.186, 14.995], [4.586, 1.04, 21.266], [2.836, 7.702, 20.782], [1.085, 4.849, 22.792], [4.584, 4.849, 22.793], [0.998, -0.09, 17.467], [1.085, 1.039, 21.268], [8.086, 2.409, 22.741], [9.038, 5.283, 14.793], [3.224, 6.684, 16.673], [8.081, 4.849, 22.795], [6.334, 5.175, 20.979], [9.962, 9.133, 16.985], [6.338, 7.704, 20.781], [1.084, 7.658, 22.735], [6.337, -0.073, 20.978], [1.086, 10.099, 22.794], [2.877, 2.371, 18.691], [9.834, 3.703, 22.37], [2.564, 4.077, 17.867], [2.636, 1.172, 17.143], [5.428, 3.582, 17.869], [8.087, 1.041, 21.27], [9.833, 5.176, 20.981], [1.065, 6.461, 19.13], [9.896, 8.396, 13.886], [9.94, 7.099, 11.335], [8.171, 8.975, 18.63], [5.384, 6.708, 15.068], [8.285, 4.615, 11.682], [9.972, 2.258, 14.25], [4.278, 10.288, 16.402], [1.919, 7.962, 14.406], [9.907, 1.131, 17.183], [2.183, 3.232, 14.67], [8.613, 6.664, 12.949]]}, "run_times": ["melt and quench of 2 cells with the learned potential PET-MAD, 64 runs (156 atoms): 2,173 to 4,870 s each on 4 vCPUs (AMD EPYC, Intel Xeon).", "r²SCAN relaxation, 128 runs (156 atoms): 116 to 802 s each on 16 vCPUs (AMD EPYC, Intel Xeon).", "HSE06 single point, 4 runs (156 atoms): 356 to 681 s each on 16 vCPUs (AMD EPYC, Intel Xeon)."]}